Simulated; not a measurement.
{"formula": "C16H28Cu4I4N4O2S2", "space_group": "P-1", "property": "band gap", "method": {"name": "HSE06, without phonons or spin–orbit coupling, but for the values that name the coupling", "program": "dft", "known_error": "In our tests on crystals other than halides to which it gave 4 to 6 eV, HSE06 missed 14 measured band gaps by 0.4 eV on average, nearly always too narrow, and 28 edges of absorption by as much, either way."}, "notes": ["The change that spin–orbit coupling makes to the gap is from HSE06 made self-consistent with it.", "Coordinates of k are in the reciprocal axes of the conventional cell.", "The remaining notes are on the crystal's structure and ground state.", "r²SCAN binds monovalent Cu in halides too weakly against divalent Cu and the metal, by 0.3 to 0.5 eV for each Cu atom in our tests against measurement. So it makes the real CuCl, CuBr and CuI unstable, and halides with less Cu too stable."], "structure": {"cell": {"a": 7.206, "b": 9.022, "c": 12.456, "alpha": 112.58, "beta": 94.94, "gamma": 103.4}, "sites": [["N", "2i", 0.0323, 0.3667, 0.0237], ["N", "2i", 0.4596, 0.9115, 0.8008], ["H", "2i", 0.0061, 0.3229, 0.8448], ["H", "2i", 0.0622, 0.86, 0.7441], ["H", "2i", 0.0814, 0.4224, 0.26], ["H", "2i", 0.0582, 0.0221, 0.4042], ["H", "2i", 0.1168, 0.0644, 0.1766], ["H", "2i", 0.1963, 0.7883, 0.1164], ["H", "2i", 0.2614, 0.9746, 0.3377], ["H", "2i", 0.2612, 0.5516, 0.1596], ["H", "2i", 0.2681, 0.3545, 0.1932], ["H", "2i", 0.2813, 0.5275, 0.0134], ["H", "2i", 0.2826, 0.1396, 0.9923], ["H", "2i", 0.2976, 0.1036, 0.4923], ["H", "2i", 0.3896, 0.2642, 0.9187], ["H", "2i", 0.4631, 0.7564, 0.9673], ["Cu", "2i", 0.1507, 0.4455, 0.5236], ["Cu", "2i", 0.4425, 0.7039, 0.6671], ["C", "2i", 0.0103, 0.7401, 0.9232], ["C", "2i", 0.086, 0.6686, 0.0887], ["C", "2i", 0.0842, 0.1747, 0.239], ["C", "2i", 0.1142, 0.3128, 0.1962], ["C", "2i", 0.1798, 0.5287, 0.0743], ["C", "2i", 0.2126, 0.0683, 0.4051], ["C", "2i", 0.4117, 0.1798, 0.9592], ["C", "2i", 0.4413, 0.0319, 0.872], ["O", "2i", 0.1423, 0.8726, 0.9705], ["S", "2i", 0.2545, 0.2554, 0.379], ["I", "2i", 0.2191, 0.7229, 0.4953], ["I", "2i", 0.319, 0.4522, 0.7234]], "relaxed_in": "r²SCAN+rVV10", "starting_structure": "a measured one from the Crystallography Open Database"}, "values": {"band_gap_eV": 4.15, "gap_type": "direct", "valence_top_at": "Γ", "conduction_bottom_at": "Γ", "least_direct_gap_eV": 4.15, "band_gap_with_spin_orbit_eV": 4.06, "least_direct_gap_with_spin_orbit_eV": 4.06}, "ground_state": {"method": "r²SCAN+rVV10", "program": "dft", "energy_above_hull_meV_per_atom": 180, "band_gap_eV": 3.1, "band_gap_with_spin_orbit_eV": 3.04, "magnetic_order": "none"}, "notes_on_the_results": {"notes": ["The valence bands are as high at the zone-boundary point k = (0, 0, 0.5), to within 0.01 eV."]}, "run_times": {"this_property": ["HSE06 single point with band energies, 2 runs (60 atoms, 8 k-points): 31 s (bands at 5 k-points) and 39 s (bands at 2 k-points) on 32 vCPUs (AMD EPYC).", "HSE06+SOC single point with band energies (60 atoms, 8 k-points, bands at 2 k-points): 3.6 min on 32 vCPUs (AMD EPYC).", "Together these used 2.5 vCPU-hours."]}}